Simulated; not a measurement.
{"formula": "Ta2MoTe2S4", "space_group": "P3m1", "property": "electric field gradients and quadrupole couplings", "method": {"name": "r²SCAN+rVV10", "program": "dft", "known_error": "In our tests on 74 crystals, none a known magnet or with a U, 83 quadrupole couplings lay typically 10% from the measured ones, but small ones can be far off, and in four salts with nearly degenerate d orbitals Fe's Mössbauer splittings were mostly 1.6 to 3 times too large."}, "notes": ["The gradients are for atoms at rest. Vzz is the tensor's principal value of largest size. A coupling is the size of eQVzz/h, for the isotope's tabulated quadrupole moment Q (Stone, IAEA, INDC(NDS)-0833, 2021). A site's number counts its element's sites in the structure's order.", "Spin–orbit coupling is left out, which can move the gradients at and beside Ta and Te. In our tests it moved some heavy elements' by next to nothing, and Bi's in Bi₂Se₃ by over half.", "The gradients are those of the magnetic state, whose order, uneven filling of the orbitals or slight distortion can give a site a gradient or an asymmetry that the structure's symmetry forbids. Where it makes a site's atoms differ, the largest is given. An NQR line leaves out the hyperfine field of that order, which would split it.", "The remaining notes are on the crystal's structure and ground state.", "The magnetic orders were compared without spin–orbit coupling, which is strong on Ta, and can change which is lowest."], "caution": "The crystal's structure or ground state is in some doubt; see the notes after the results.", "values": {"sites": {"Ta1": {"Vzz_1e21_V_per_m2": -15.3, "asymmetry": 0.0, "isotope": "181Ta", "quadrupole_coupling_size_MHz": 1170, "highest_NQR_line_MHz": 251}, "Ta2": {"Vzz_1e21_V_per_m2": -15.0, "asymmetry": 0.0, "isotope": "181Ta", "quadrupole_coupling_size_MHz": 1147, "highest_NQR_line_MHz": 246}, "Mo": {"Vzz_1e21_V_per_m2": -4.32, "asymmetry": 0.0, "isotope": "95Mo", "quadrupole_coupling_size_MHz": 2.3, "highest_NQR_line_MHz": 0.69}, "Te1": {"Vzz_1e21_V_per_m2": -22.2, "asymmetry": 0.0}, "Te2": {"Vzz_1e21_V_per_m2": -22.2, "asymmetry": 0.0}, "S1": {"Vzz_1e21_V_per_m2": -4.02, "asymmetry": 0.0, "Vzz_axis": "along c", "isotope": "33S", "quadrupole_coupling_size_MHz": 6.74, "highest_NQR_line_MHz": 3.37}, "S2": {"Vzz_1e21_V_per_m2": -3.75, "asymmetry": 0.0, "Vzz_axis": "along c", "isotope": "33S", "quadrupole_coupling_size_MHz": 6.29, "highest_NQR_line_MHz": 3.14}, "S3": {"Vzz_1e21_V_per_m2": -4.05, "asymmetry": 0.0, "Vzz_axis": "along c", "isotope": "33S", "quadrupole_coupling_size_MHz": 6.8, "highest_NQR_line_MHz": 3.4}, "S4": {"Vzz_1e21_V_per_m2": -4.18, "asymmetry": 0.0, "Vzz_axis": "along c", "isotope": "33S", "quadrupole_coupling_size_MHz": 7.02, "highest_NQR_line_MHz": 3.51}}}, "structure": {"cell": {"a": 3.381, "c": 20.026}, "sites": [["Ta", "1a", 0, 0, 0], ["Ta", "1b", "1/3", "2/3", 0.3053], ["Mo", "1a", 0, 0, 0.6379], ["Te", "1b", "1/3", "2/3", 0.5447], ["Te", "1b", "1/3", "2/3", 0.7309], ["S", "1a", 0, 0, 0.2288], ["S", "1a", 0, 0, 0.3824], ["S", "1b", "1/3", "2/3", 0.0766], ["S", "1b", "1/3", "2/3", 0.9229]], "relaxed_in": "r²SCAN+rVV10", "starting_structure": "a calculated one from the Alexandria database"}, "ground_state": {"method": "r²SCAN+rVV10", "program": "dft", "energy_above_hull_meV_per_atom": 51, "magnetic_order": "ferromagnetic", "kind_of_order_is_decided_in_this_method": false}, "notes_on_the_results": {"notes": ["By Löwdin's projections, S1's p orbital along the axis of Vzz holds 1.56 electrons, and the two across it 1.45 each on average; S3's p orbital along the axis of Vzz holds 1.56 electrons, and the two across it 1.45 each on average; S4's p orbital along the axis of Vzz holds 1.58 electrons, and the two across it 1.46 each on average. These counts move charge from anions to cations, so they compare only between sites with like neighbours, and to about 0.03 electron. In our tests an imbalance of under 0.2 electron followed the gradient poorly.", "At Ta1, Ta2, Mo, Te1 and Te2, a coarser mesh of k-points may change the gradient by up to a quarter, or by 0.04 × 10²¹ V/m² where it is small.", "The remaining notes are on the crystal's structure and ground state.", "The magnetic order is undecided, since the lowest states are too close to rank with confidence. DFT often gives a metal weak moments that the real one lacks, so this one's may not be real."]}, "run_times": {"this_property": ["r²SCAN+rVV10 single point with electric field gradients, 2 runs (9 atoms, spin-polarised): 85 s (1,444 k-points) and 2.8 min (2,304 k-points) on 16 vCPUs (AMD EPYC).", "r²SCAN+rVV10 single point (9 atoms, 450 k-points, spin-polarised): 76 s on 16 vCPUs (AMD EPYC).", "Together these used 87 vCPU-minutes."]}}